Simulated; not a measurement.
{"formula": "Tb2GeB2O8", "space_group": "Pbcn", "property": "refractive index and optical absorption", "method": {"name": "r²SCAN by independent particles, moved to HSE06's gap, without excitons, local fields, phonons or spin–orbit coupling", "program": "our DFT code", "known_error": "We have no test with 4f electrons held in the core, and in our tests on 54 other crystals with direct gaps over 1.2 eV, it missed the refractive index measured below the gap by 3% on average."}, "notes": ["The 4f electrons of Tb are held in the core, so every transition from or to them is missing, and the real crystal can absorb light below these onsets.", "The onsets share the error of HSE06's gap. In our tests on 19 crystals other than halides to which it gave over 6 eV, HSE06 missed the measured gap, mostly an edge of absorption, by 0.65 eV on average, and was usually too narrow.", "The remaining notes are on the crystal's structure and ground state.", "Tb is calculated as trivalent, with its 4f electrons held in the core, so their moment and levels are left out. Its PAW file is pslibrary's, regenerated with an added f projector that was set by agreement with VASP.", "Tb's filled 4f level can really lie above the anions' bands, and narrow the gap greatly.", "The gap in r²SCAN is usually too narrow, unless a real 4f level lies inside it."], "structure": {"cell": {"a": 13.43, "b": 4.39, "c": 9.239}, "sites": [["Tb", "8d", 0.1401, 0.0413, 0.0256], ["Ge", "4c", 0, 0.5734, 0.25], ["B", "8d", 0.2002, 0.4698, 0.2971], ["O", "8d", 0.0043, 0.2034, 0.9033], ["O", "8d", 0.107, 0.3386, 0.2324], ["O", "8d", 0.1921, 0.4622, 0.4522], ["O", "8d", 0.2143, 0.2141, 0.7418]], "relaxed_in": "r²SCAN", "starting_structure": "a measured one from the Crystallography Open Database"}, "values": {"refractive_index_at_long_wavelengths": 1.83, "electronic_permittivity": 3.34, "refractive_index_at_589_nm": 1.85, "refractive_index_at_589_nm_by_polarisation": {"along a": 1.87, "along b": 1.83, "along c": 1.83}, "birefringence_at_long_wavelengths": 0.038, "birefringence_at_589_nm": 0.039, "abbe_number": 65, "onset_of_direct_absorption_at_1_per_μm_eV": 7.05, "onset_above_band_gap_eV": 0.32, "onset_of_direct_absorption_at_10_per_μm_eV": 7.63, "direct_absorption_at_589_nm_per_μm": 0, "efficiency_of_an_ideal_solar_cell_0.5_μm_thick_by_direct_absorption_percent": 0.0}, "ground_state": {"method": "r²SCAN", "program": "our DFT code", "energy_above_hull_meV_per_atom": 0, "magnetic_order_without_4f_moments": "none"}, "notes_on_the_results": {"notes": ["Every transition is moved up by 1.16 eV, which makes the least direct gap 6.77 eV, as in HSE06. The band gap in HSE06 is 6.73 eV, and without phonons nothing is absorbed between the two.", "The transition across r²SCAN's least direct gap, at Γ, is allowed: its Kane energy 2|p|²/m is 1.03 eV, as a mean over polarisations (1.8 along a, 1.3 along b and 0.00 along c). That is summed over the 3 transitions within about 0.03 eV of the lowest.", "Some polarisation reaches 1 per μm at 6.81 eV, and at 7.18 eV all of them do, a spread of 0.36 eV. By axis, it is first reached at 6.81 eV along a, 6.87 eV along b and 7.18 eV along c.", "Up to 14 eV, the mean ε₂, smoothed by 0.1 eV, has peaks of 3.3 at 8.5 eV and 4.5 at 11.4 eV."]}, "run_times": {"this_property": ["Our DFT code, HSE06 single point with band energies (52 atoms, 12 k-points, bands at 5 k-points): 7.7 min on 16 vCPUs (AMD EPYC).", "Our DFT code, r²SCAN single point with independent-particle optics (52 atoms, 40 k-points, 20-point k-mesh for the optics, 358 bands, k·p interpolation between the k-points): 72 s on 16 vCPUs (AMD EPYC).", "Our DFT code, r²SCAN single point with independent-particle optics (52 atoms, 40 k-points, 1 k-point for the optics, 133 empty bands): 41 s on 16 vCPUs (AMD EPYC).", "Together these used 2.5 vCPU-hours."]}}